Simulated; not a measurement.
{"formula": "ScNi5", "space_group": "P6/mmm", "property": "surface energy and work function", "of": {"face": "(1 0 -1 1)", "terminations": ["ScNi2, with Ni at 0.94 Å beneath it as cut", "Ni, with Ni at 0.47 Å and Ni at 0.94 Å beneath it as cut"]}, "method": {"name": "r²SCAN on a slab", "program": "dft", "known_error": "In our r²SCAN tests on four faces of Fe and Ni, work functions were 0.25 to 1.0 eV too low, and Fe's mean surface energy matched measurement; other magnets' are untested."}, "notes": ["The slab was started in the crystal's magnetic order, and no other was tried at the face.", "The surface stress is rough: in our test on one face of a metal, it went from 0.8 to 1.9 N/m with the mesh and the thickness.", "The moments are sizes, for each element's outermost atoms, however deep those lie. Each is within a sphere whose radius is about 0.4 of its atom's shortest bond, so a change in that bond at the face changes the value by that alone.", "The cut breaks 33.9 Ni–Ni (2.35 to 2.71 Å) and 33.9 Sc–Ni (2.71 to 3.06 Å) bonds per nm², for the two new faces together.", "The slab's two sides differ, so its energy and stress are their means, and any pair of numbers is in the order of the terminations.", "The slab is bare and stoichiometric. A learned potential (PET-OMat) chose its cut and starting positions, from which r²SCAN relaxed it, with its middle held. A reconstruction may have been missed, and no other thickness was tried.", "The remaining notes are on the crystal's structure and ground state.", "r²SCAN can give a metal moments that are too large, or that the real one lacks, and can choose the wrong order."], "values": {"mean_surface_energy_J_per_m2": 2.22, "work_function_eV": [4.17, 4.27], "mean_tensile_surface_stress_averaged_over_directions_N_per_m": 1.7, "outer_atoms_move_out_from_slab_middle_A": [{"Sc": -0.4, "Ni": -0.04}, {"Ni": -0.19}], "moment_within_spheres_of_topmost_atoms_μB": [{"Ni": 0.63}, {"Ni": 0.76}], "their_moment_within_spheres_in_the_crystal_μB": [{"Ni": 0.52}, {"Ni": 0.4}]}, "structure": {"cell": {"a": 4.701, "c": 3.916}, "sites": [["Sc", "1a", 0, 0, 0], ["Ni", "2c", "1/3", "2/3", 0], ["Ni", "3g", 0.5, 0, 0.5]], "relaxed_in": "r²SCAN", "starting_structure": "a measured one from the Crystallography Open Database", "slab": {"atoms": 24, "thickness_A": 11.3, "surface_cell": {"a": 4.7, "b": 6.12, "gamma": 67.4}}}, "ground_state": {"method": "r²SCAN", "program": "dft", "energy_above_hull_meV_per_atom": 14, "magnetic_order": "ferromagnetic"}, "notes_on_the_results": {"notes": ["Another cut of this face gives 2.24 J/m², as the mean of its two sides.", "Another cut of this face gives 2.27 J/m²."]}, "run_times": {"this_property": ["The learned potential PET-OMat, first guess at the structure, which DFT may not use (6 atoms): 12 s on 4 vCPUs (AMD EPYC).", "The learned potential PET-OMat, screening and relaxations of candidate slabs, 3 runs (at most 96 atoms): from 65 s (1 face) to 4.7 min (12 faces) on 16 vCPUs (AMD EPYC), summing to 7.0 min.", "r²SCAN relaxation in a fixed cell, 5 runs (spin-polarised, cell with vacuum, 4 steps): from 21 s (18 atoms, 64 k-points) to 4.8 min (48 atoms, 24 k-points) on 16 vCPUs (AMD EPYC), summing to 11 min.", "r²SCAN single point, 8 runs (spin-polarised): from 25 s (18 atoms, 144 k-points, cell with vacuum) to 9.8 min (48 atoms, 54 k-points, cell with vacuum) on 16 vCPUs (AMD EPYC), summing to 23 min.", "r²SCAN single point, 2 runs (6 atoms, spin-polarised): 18 s (2,448 k-points) and 77 s (2,688 k-points) on 4 vCPUs (AMD EPYC).", "Together these used 11 vCPU-hours.", "These runs were for 5 cuts of its faces together."]}}